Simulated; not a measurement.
{"formula": "SrPd3Pt2", "space_group": "P6/mmm", "property": "plasma frequency and Fermi velocity", "method": {"name": "r²SCAN", "program": "The DFT code and BoltzTraP2 26.3.1", "known_error": "In our tests on 28 metals, its plasma frequencies missed the measured ones by 13% in the median and were mostly too high, most of all in the magnets Fe and FeSn, at 1.7 and 2.6 times the measured."}, "notes": ["BoltzTraP2 interpolated the bands from 976 irreducible k-points. The sums over the Fermi surface are at 300 K, without spin–orbit coupling. The plasma frequency is Drude's, unscreened. All electrons are taken to have one mean free path λ, which isn't calculated. Correlations that make electrons heavier are left out."], "values": {"plasma_frequency_eV": 4.74, "rms_fermi_velocity_1e5_m_per_s": 4.44, "resistivity_times_mean_free_path_1e-16_ohm_m2": 10.4, "lowest_plasma_frequency_eV": 3.86, "highest_plasma_frequency_eV": 6.14, "resistivity_times_mean_free_path_along_best_axis_1e-16_ohm_m2": 6.47, "resistivity_times_mean_free_path_along_worst_axis_1e-16_ohm_m2": 15.0}, "structure": {"cell": {"a": 5.458, "c": 4.343}, "sites": [["Sr", "1a", 0, 0, 0], ["Pd", "3g", 0.5, 0, 0.5], ["Pt", "2c", "1/3", "2/3", 0]], "relaxed_in": "r²SCAN", "starting_structure": "a calculated one from the Open Quantum Materials Database"}, "ground_state": {"method": "r²SCAN", "program": "dft", "energy_above_hull_meV_per_atom": 78, "magnetic_order": "none"}, "notes_on_the_results": {"notes": ["The plasma frequency is 3.86 eV in the ab plane and 6.14 along c, with a root mean square of 4.74. On their own k-mesh, these sums have 0.82 states per eV and atom at the Fermi level.", "The resistivity times λ is 15.0 × 10⁻¹⁶ Ω m² in the ab plane and 6.47 along c, with a harmonic mean of 10.4."]}, "run_times": {"this_property": ["r²SCAN single point with band energies, 5 runs (6 atoms, 441 k-points): from 7 s (bands at 72 k-points) to 19 s (bands at 320 k-points) on 4 vCPUs (AMD EPYC), summing to 71 s.", "r²SCAN single point with band energies, 2 runs (6 atoms, 441 k-points): 6 s (bands at 363 k-points) and 7 s (bands at 976 k-points) on 16 vCPUs (AMD EPYC).", "BoltzTraP2, band interpolation and Boltzmann transport, 4 runs (6 atoms, 5 bands): from 4 s (72 irreducible k-points) to 14 s (976 irreducible k-points) on 4 vCPUs (AMD EPYC), summing to 32 s.", "Together these used 10 vCPU-minutes."]}}